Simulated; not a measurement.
{"formula": "VCuGaAl", "space_group": "Pmmm", "property": "electric field gradients and quadrupole couplings", "method": {"name": "r²SCAN", "program": "dft", "known_error": "In our tests on 74 crystals, 83 quadrupole couplings of various elements lay typically 10% from the measured ones, and within 25% four times in five, though small ones can be far off."}, "notes": ["The gradients are for atoms at rest. Vzz is the tensor's principal value of largest size. A coupling is the size of eQVzz/h, for the isotope's tabulated quadrupole moment Q (Stone, IAEA, INDC(NDS)-0833, 2021)."], "caution": "Some of these results are doubtful; see the notes after them.", "structure": {"cell": {"a": 3.615, "b": 3.812, "c": 3.872}, "sites": [["V", "1a", 0, 0, 0], ["Cu", "1g", 0, 0.5, 0.5], ["Ga", "1f", 0.5, 0.5, 0], ["Al", "1d", 0.5, 0, 0.5]], "relaxed_in": "r²SCAN", "starting_structure": "a calculated one from the Alexandria database"}, "values": {"sites": {"V": {"Vzz_1e21_V_per_m2": 1.39, "asymmetry": 0.57, "isotope": "51V", "quadrupole_coupling_size_MHz": 1.75, "highest_NQR_line_MHz": 0.362}, "Cu": {"Vzz_1e21_V_per_m2": 4.42, "asymmetry": 0.23, "Vzz_axis": "along a", "isotope": "63Cu", "quadrupole_coupling_size_MHz": 23.5, "highest_NQR_line_MHz": 11.9}, "Ga": {"Vzz_1e21_V_per_m2": 7.07, "asymmetry": 0.08, "isotope": "69Ga", "quadrupole_coupling_size_MHz": 29.2, "highest_NQR_line_MHz": 14.6}, "Al": {"Vzz_1e21_V_per_m2": 2.46, "asymmetry": 0.53, "isotope": "27Al", "quadrupole_coupling_size_MHz": 8.7, "highest_NQR_line_MHz": 2.49}}}, "ground_state": {"method": "r²SCAN", "program": "dft", "energy_above_hull_meV_per_atom": 25, "magnetic_order": "none"}, "notes_on_the_results": {"notes": ["By Löwdin's projections, Cu's d orbitals hold 9.68 electrons, and dxy + dx²−y² − (dxz + dyz)/2 − dz² is −0.02, with z along the axis of Vzz. These counts move charge from anions to cations, so they compare only between sites with like neighbours, and to about 0.03 electron. A positive imbalance makes Vzz more positive, but uneven p orbitals, which aren't counted, often outweigh it.", "At V, Ga and Al, a coarser mesh of k-points may change the gradient by up to a quarter, or by 0.04 × 10²¹ V/m² where it is small."]}, "run_times": {"this_property": ["r²SCAN single point with electric field gradients, 2 runs (4 atoms): 15 s (7,200 k-points) and 32 s (18,480 k-points) on 16 vCPUs (AMD EPYC).", "r²SCAN single point (4 atoms, 3,744 k-points): 38 s on 4 vCPUs (AMD EPYC).", "Together these used 15 vCPU-minutes."]}}